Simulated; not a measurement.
{"title": "Co-reactant's ligand exchange, on α-cristobalite SiO₂(101) with 4.9 single silanols per nm²: first SiH₃Me binds at O–H and loses H as H₂; and in this step NH₃ replaces the grafted group's H with NH₂, releasing H₂", "sort": "co-reactant's ligand exchange", "process": "Steps of this sort occur in a co-reactant's half-cycle of atomic layer deposition. These molecules and this surface are one of many combinations that were calculated for comparison, and need not be a working process.", "equation": "O–SiH₂Me* + NH₃ → O–SiHMe(NH₂)* + H₂", "notation": "A star marks what is bound to the surface. The atoms before a grafted atom count the surface's hydrogens that its ligands have taken, and it may be bonded to more. Me is methyl.", "surface": "α-cristobalite SiO₂(101) with 4.9 single silanols per nm², carrying the product of O–H* + SiH₃Me → O–SiH₂Me* + H₂. Its Si atom is bonded to one O of the face's own", "molecules": ["SiH₃Me, methylsilane", "NH₃, ammonia", "H₂, hydrogen"], "series": [{"series": "on several surfaces: first SiH₃Me binds at X–H and loses H as H₂; and in this step NH₃ replaces the grafted group's H with NH₂, releasing H₂", "what_changes": "the surface", "here": "α-cristobalite SiO₂(101) with 4.9 single silanols per nm²"}, {"series": "on α-cristobalite SiO₂(101) with 4.9 single silanols per nm²: first SiMeL₃ binds at O–H and loses L as HL; and in this step NH₃ replaces the grafted group's L with NH₂, releasing HL", "what_changes": "the ligand L", "here": "H"}, {"series": "on α-cristobalite SiO₂(101) with 4.9 single silanols per nm²: first a precursor of Si binds at O–H and loses H as H₂; and in this step NH₃ replaces the grafted group's H with NH₂, releasing H₂", "what_changes": "the rest of the precursor", "here": "SiH₃Me"}, {"series": "on α-cristobalite SiO₂(101) with 4.9 single silanols per nm²: first SiH₃Me binds at O–H and loses H as H₂; and in this step HY replaces the grafted group's H with Y, releasing H₂", "what_changes": "the molecule HY", "here": "NH₃"}], "method": {"slab": "The slab was cut from the bulk crystal, with two sheets of tetrahedra. Its lowest layers are held at the bulk's places, and their cut bonds are capped with H. Its top was annealed with the learned potential PET-MAD-S 1.6, and r²SCAN+rVV10 then chose among several forms. The cell has r²SCAN+rVV10's own lattice constants. For this record DFT relaxed all but the 40 held atoms of the slab's 118 (Si₃₃CH₂₀O₆₄), in a periodic cell of 12.86 by 12.86 Å at 99° (1.63 nm²) that is 25 Å high. Any DFT that went into making the slab beforehand, as for its lattice constants, was done in our DFT code, another plane-wave PAW code.", "dft": "Plane-wave PAW DFT in VASP 6.6.1, with a cutoff of 500 eV, the Γ point alone, Gaussian smearing of 0.01 eV and a dipole correction. Each gas is one molecule in a box, at the same cutoff. The PAW datasets are VASP's C_GW_new, H_GW, N_GW_new, O_GW_new and Si, whose projectors are applied in real space on slabs. Structures were converged on r²SCAN+rVV10's own forces, to 0.03 eV/Å unless a doubt says otherwise, by our optimiser, in which a learned potential only chooses the next point. Each energy is then a single point from a fresh start, with its total moment held at a whole number. Where a closed shell on a slab had orbitals that polarise easily, or a narrow gap, a start with opposed moments was tried too, and a triplet if that won, if the gap was narrow or, in r²SCAN+rVV10, if one atom had filled and empty levels close together. A molecule with a small gap was tried at other total moments. Other methods began from r²SCAN+rVV10's moments, and on a slab kept an open shell's total. The lowest state is given, and that search can miss a lower one. The values in HSE06-D3(BJ), rev-vdW-DF2 and RPBE are such single points on r²SCAN+rVV10's structures, and not those methods' own minima or saddles. RPBE has no dispersion term, so can put a state that dispersion binds, as it does a large adsorbed molecule, far too high. Short launches in RPBE start each run, seed its spins, and print the charges of r²SCAN+rVV10's orbitals, which they then hold still. Their energies and forces, of which VASP can warn, aren't used.", "search": "Paths were searched with the potential PET-MAD (PET-MAD-S 1.6, learned from r²SCAN without spin), with D3(BJ) added. From 6 choices of reacting atoms it relaxed 200 poses with the bonds half made, tried to climb from 32 of them to saddles, and drove the bonds from 20 other starts, and found 51 paths, repeats included. The choices were of these sorts: at the grafted Si, with the molecule's hydrogen going straight to the H; at the grafted Si, with the molecule's proton passed on by an OH bonded to one Si. A second learned potential made 175 further searches for saddles and relaxed 200 poses of the adsorbed gas. 10 of the lowest paths were then tried in DFT. The record gives one that runs downhill from the gas if there is one, and otherwise the lowest, preferring those without side reactions. Each saddle has a negative curvature in DFT, and was followed down on both sides. A lower path, or another reaction altogether, may exist. Any barrier between the gas and the path's start wasn't searched for in DFT.", "clusters": "A value “on a cluster” is the slab's in HSE06-D3(BJ), plus the named method's less HSE06-D3(BJ)'s on CH13NO2Si2, which is cut from each structure around the reacting atoms, with H on its 4 cut bonds. A gas is its own cluster. Those runs are PySCF's, all-electron and scalar-relativistic (X2C), with density fitting and no counterpoise correction. The functionals are in x2c-TZVPPall with added diffuse functions, and the VV10 and rVV10 terms are evaluated on densities that were converged without them. CCSD(T) is on restricted Hartree–Fock orbitals in x2c-TZVPPall, with a frozen core, and without the empty natural orbitals that MP2 and HSE06 hardly fill. MP2 adds those orbitals and the step to x2c-QZVPPall with diffuse functions, without extrapolating. Whatever the cluster leaves out, such as most of a molecule's binding by dispersion, stays the hybrid's. As a test of the cut, the change from r²SCAN+rVV10 to HSE06-D3(BJ) in the barrier differs by 0.03 eV between cluster and slab, or 3% of that value. In six other cases, ωB97M-V's values on a cluster lay a mean 0.07 eV (6%) from its values on the whole slab in our DFT code, mostly binding more, and 0.19 eV (25%) for one adsorption.", "zero_point_terms": "They are harmonic, from the vibrations of 15 atoms at and around the reacting bonds, with all the others held. Each is for r²SCAN+rVV10's own states, and needn't suit a method whose value is between others. DFT's are from central differences of 0.03 Å, which soften the turning of an X–H, so that a free H₂'s or HF's reads up to about 200i cm⁻¹. "}, "known_errors": ["This sort of step missed our check against measurements. Against 4 measured apparent activation energies, of silanes with silica's OH and of water with Al–CH₃, with zero-point terms added, r²SCAN+rVV10 was off by 0.27 eV on average (31% of their mean size), and too low in 2. On the same structures the error was 0.26 eV (30%) in HSE06-D3(BJ), 0.28 eV (33%) in rev-vdW-DF2, 0.48 eV (56%) in RPBE. Of 5 differences over 0.3 eV between those cases, r²SCAN+rVV10 had the right sign in 3, and was off by 0.45 eV (55%) on average. One reference was measured in supercritical CO₂, and one is our slope through two measured rates. No barrier of a metal precursor, or on a nitride, was checked. As a rough test of energies, one molecule's ligand exchanges in r²SCAN+rVV10 released this share of a whole cycle's measured heat, which includes the film's condensation: 72% for Al₂O₃. These checks, and any counts of repeated searches, are from calculations in our DFT code, another code. On our DFT code's structures for 81 cases, VASP's barriers and energies differed from that code's by a mean 0.016 eV in r²SCAN+rVV10 (1.4% of their mean size), by 0.009 eV or less in HSE06-D3(BJ) and RPBE (under 1%), and by 0.031 eV in rev-vdW-DF2 (3%). In the 38 quickest of 64 cases that were repeated whole, r²SCAN+rVV10's values differed by a median 0.013 eV (1%). But three of those searches ended with another path or site, and had values up to fourfold, or 1.5 eV, apart.", "In 97 random steps of this kind, searched with one potential, a second search with twice the tries found a path more than 0.1 eV lower, or one with no barrier, in 16, where barriers averaged 0.9 eV. Three slower ones hadn't ended, and neither search can find a mechanism that wasn't among its routes.", "In our DFT code, a finer k-mesh moved barriers and reaction energies by under 0.01 eV on average (under 1%), and by 0.17 eV at most.", "Energies are electronic ones, extrapolated to no smearing, with no zero-point, thermal or entropy terms and no spin–orbit coupling. They hold for this slab and coverage, and the slab's size wasn't varied for this case."], "doubts": ["Some of these results are doubtful; see the notes after them."], "reacting_bonds": {"site_and_mechanism": "at the grafted Si, with the molecule's proton passed on by an OH bonded to one Si", "bonds_to_form": ["Si112–N119", "H120–O105", "H109–H113"], "bonds_to_break": ["N119–H120", "O105–H109", "Si112–H113"]}, "outcome": "One saddle was found on the path.", "values": [{"quantity": "barrier", "definition": "The energy of the saddle less that of the adsorbed complex. The path itself starts 0.59 eV above the latter, and no barrier between those two was calculated.", "eV": {"r²SCAN+rVV10": 1.3, "CCSD(T) on a cluster": 1.57, "HSE06-D3(BJ)": 1.36, "rev-vdW-DF2": 1.3, "RPBE": 1.47, "ωB97M-V on a cluster": 1.49}, "agreement": "The slab's 3 methods with dispersion span 0.06 eV, or 5% of r²SCAN+rVV10's value.", "zero_point_term_to_add_eV": {"r²SCAN+rVV10": -0.06}}, {"quantity": "saddle's energy from the gas", "definition": "The energy of the saddle less that of the reactants apart. It's negative where the saddle lies below the gas's level.", "eV": {"r²SCAN+rVV10": 0.53, "CCSD(T) on a cluster": 0.9, "HSE06-D3(BJ)": 0.61, "rev-vdW-DF2": 0.56, "RPBE": 1.09, "ωB97M-V on a cluster": 0.8}, "agreement": "The slab's 3 methods with dispersion agree on the sign, and span 0.08 eV, or 15% of r²SCAN+rVV10's value. RPBE, without dispersion, has the same sign as r²SCAN+rVV10.", "zero_point_term_to_add_eV": {"r²SCAN+rVV10": 0.03}}, {"quantity": "reverse barrier", "definition": "The energy of the saddle less that of the path's end.", "eV": {"r²SCAN+rVV10": 1.55, "CCSD(T) on a cluster": 1.81, "HSE06-D3(BJ)": 1.53, "rev-vdW-DF2": 1.53, "RPBE": 1.68, "ωB97M-V on a cluster": 1.73}, "agreement": "The slab's 3 methods with dispersion span 0.02 eV, or 1% of r²SCAN+rVV10's value.", "zero_point_term_to_add_eV": {"r²SCAN+rVV10": 0.1}}, {"quantity": "adsorption energy", "definition": "The energy of the adsorbed complex less that of the reactants apart. It's negative where the gas binds, before it reacts. Only places near the reacting sites were searched.", "eV": {"r²SCAN+rVV10": -0.77, "CCSD(T) on a cluster": -0.67, "HSE06-D3(BJ)": -0.75, "rev-vdW-DF2": -0.75, "RPBE": -0.38, "ωB97M-V on a cluster": -0.69}, "agreement": "The slab's 3 methods with dispersion agree on the sign, and span 0.02 eV, or 3% of r²SCAN+rVV10's value. RPBE, without dispersion, has the same sign as r²SCAN+rVV10.", "zero_point_term_to_add_eV": {"r²SCAN+rVV10": 0.09}}, {"quantity": "reaction energy", "definition": "The energy of the products apart less that of the reactants apart. It's negative where the step releases energy. The surface after was relaxed from this path's end, and may not be in its lowest form.", "eV": {"r²SCAN+rVV10": -0.96, "CCSD(T) on a cluster": -0.84, "HSE06-D3(BJ)": -0.84, "rev-vdW-DF2": -0.91, "RPBE": -0.6, "ωB97M-V on a cluster": -0.86}, "agreement": "The slab's 3 methods with dispersion agree on the sign, and span 0.12 eV, or 12% of r²SCAN+rVV10's value. RPBE, without dispersion, has the same sign as r²SCAN+rVV10.", "zero_point_term_to_add_eV": {"r²SCAN+rVV10": -0.14}}, {"quantity": "reaction energy before anything leaves", "definition": "The energy of the path's end less that of the reactants apart.", "eV": {"r²SCAN+rVV10": -1.02, "CCSD(T) on a cluster": -0.91, "HSE06-D3(BJ)": -0.92, "rev-vdW-DF2": -0.97, "RPBE": -0.59, "ωB97M-V on a cluster": -0.93}, "agreement": "The slab's 3 methods with dispersion agree on the sign, and span 0.10 eV, or 10% of r²SCAN+rVV10's value. RPBE, without dispersion, has the same sign as r²SCAN+rVV10.", "zero_point_term_to_add_eV": {"r²SCAN+rVV10": -0.07}}, {"quantity": "desorption energy of what leaves", "definition": "The energy of the products apart less that of the path's end. It includes the surface's relaxation afterwards, and no barrier to it was searched for.", "eV": {"r²SCAN+rVV10": 0.06, "CCSD(T) on a cluster": 0.06, "HSE06-D3(BJ)": 0.07, "rev-vdW-DF2": 0.06, "RPBE": -0.01, "ωB97M-V on a cluster": 0.06}, "agreement": "The slab's 3 methods with dispersion agree on the sign, and span 0.01 eV.", "zero_point_term_to_add_eV": {"r²SCAN+rVV10": -0.06}}], "rate_constants": {"about": "log₁₀ of rates in s⁻¹ over one saddle at one site, by harmonic transition-state theory. Each takes its method's energies, and r²SCAN+rVV10's quantum vibrations of the atoms that the zero-point terms cover, with those under 50 cm⁻¹ raised to that. The spread is that of the methods with dispersion. It isn't the whole error, since tunnelling, other paths, anharmonic motion and the other atoms' entropy are left out. None is given where a barrier is too low for the theory, or from a molecule that the method binds by under 3kT. They haven't been checked against measurements, and aren't rates of growth or etching.", "tables": [{"of": "From the gas over the saddle. It's for a free site and an ideal gas at 1 Torr, and holds while adsorbed molecules mostly desorb again. None is given where they would mostly fill the site.", "rates": [{"celsius": 100, "log10_per_second": {"r²SCAN+rVV10": -6.4, "CCSD(T) on a cluster": -11.4, "HSE06-D3(BJ)": -7.5, "rev-vdW-DF2": -6.8, "RPBE": -13.9, "ωB97M-V on a cluster": -10.1}, "spread_in_decades": 5.0}, {"celsius": 200, "log10_per_second": {"r²SCAN+rVV10": -5.0, "CCSD(T) on a cluster": -9.0, "HSE06-D3(BJ)": -5.9, "rev-vdW-DF2": -5.3, "RPBE": -10.9, "ωB97M-V on a cluster": -7.9}, "spread_in_decades": 4.0}, {"celsius": 300, "log10_per_second": {"r²SCAN+rVV10": -4.1, "CCSD(T) on a cluster": -7.4, "HSE06-D3(BJ)": -4.8, "rev-vdW-DF2": -4.3, "RPBE": -9.0, "ωB97M-V on a cluster": -6.5}, "spread_in_decades": 3.3}, {"celsius": 400, "log10_per_second": {"r²SCAN+rVV10": -3.4, "CCSD(T) on a cluster": -6.2, "HSE06-D3(BJ)": -4.0, "rev-vdW-DF2": -3.6, "RPBE": -7.6, "ωB97M-V on a cluster": -5.5}, "spread_in_decades": 2.8}]}, {"of": "From the adsorbed complex over the saddle. The molecule can desorb instead, so this doesn't rank gases by how readily they react.", "rates": [{"celsius": 100, "log10_per_second": {"r²SCAN+rVV10": -5.8, "CCSD(T) on a cluster": -9.4, "HSE06-D3(BJ)": -6.5, "rev-vdW-DF2": -5.8, "RPBE": -8.0, "ωB97M-V on a cluster": -8.3}, "spread_in_decades": 3.6}, {"celsius": 200, "log10_per_second": {"r²SCAN+rVV10": -2.4, "CCSD(T) on a cluster": -5.2, "HSE06-D3(BJ)": -3.0, "rev-vdW-DF2": -2.4, "RPBE": -4.1, "ωB97M-V on a cluster": -4.4}, "spread_in_decades": 2.8}, {"celsius": 300, "log10_per_second": {"r²SCAN+rVV10": -0.2, "CCSD(T) on a cluster": -2.5, "HSE06-D3(BJ)": -0.7, "rev-vdW-DF2": -0.2, "RPBE": -1.6, "ωB97M-V on a cluster": -1.8}, "spread_in_decades": 2.3}, {"celsius": 400, "log10_per_second": {"r²SCAN+rVV10": 1.4, "CCSD(T) on a cluster": -0.6, "HSE06-D3(BJ)": 0.9, "rev-vdW-DF2": 1.4, "RPBE": 0.1, "ωB97M-V on a cluster": 0.0}, "spread_in_decades": 2.0}]}]}, "notes": ["A separate search over sites and conformers found no product of this equation alone that lies more than 0.05 eV below this path's.", "HSE06-D3(BJ)'s exact exchange is on VASP's coarser grid (PRECFOCK = Fast). "], "states": {"about": "All of these are r²SCAN+rVV10's, unless a key names another method. An atom's number is its place in the cell, and a bonded neighbour is any atom within about 1.3 times the sum of the covalent radii, which at a saddle can be a mere contact. Energies count from the surface before the step, with any arriving gas far away. An imaginary wavenumber is from DFT's curvature along a direction that the optimiser's model gave, so its size is roughly a lower limit. Stiff vibrations are the harmonic ones above 1300 cm⁻¹, of the atoms around the reacting bonds alone. A slab's gap and edges are those of the whole thin slab at its k-points, surface states and underside included, so they aren't the material's own. Where a molecule has no bound empty level, its LUMO is a state of its box. The dipole is the whole cell's, and is positive where its positive end is on top. Bader's charges are from VASP's smooth valence density, in basins that critic2 found, and in tests lay up to 0.23 e from those of our DFT code (about 6% of Si's, and 10% of H's). ", "in_order": [{"state": "the surface before the step", "is": "a minimum", "lengths_Å": {"H109–H113": 2.8, "O105–H109": 0.96, "Si112–H113": 1.48}, "stiff_vibrations_per_cm": [1437, 1439, 2210, 2215, 3017, 3098, 3107, 3810], "bonded_neighbours_Å": {"O105": "H109 0.96, Si82 1.63", "H109": "O105 0.96", "Si112": "H114 1.48, H113 1.48, O98 1.66, C115 1.85", "H113": "Si112 1.48"}, "bader_charges_e": {"O105": -1.46, "H109": 0.67, "Si112": 2.82, "H113": -0.66}, "gap_eV": {"r²SCAN+rVV10": 6.45, "HSE06-D3(BJ)": 7.32}, "band_edges_from_the_vacuum_eV": {"r²SCAN+rVV10": {"highest_filled": -7.92, "lowest_empty": -1.47}, "HSE06-D3(BJ)": {"highest_filled": -8.61, "lowest_empty": -1.29}}, "dipole_e_Å": 0.01}, {"state": "the arriving gas", "is": "a molecule of NH₃", "lengths_Å": {"N119–H120": 1.01}, "stiff_vibrations_per_cm": [1663, 1665, 3449, 3570, 3574], "bonded_neighbours_Å": {"N119": "H121 1.01, H120 1.01, H122 1.01", "H120": "N119 1.01"}, "bader_charges_e": {"N119": -1.23, "H120": 0.41}, "homo_lumo_gap_eV": {"r²SCAN+rVV10": 6.21, "HSE06-D3(BJ)": 6.75}}, {"state": "the adsorbed complex", "is": "a minimum off the path, the lowest that was found with the gas whole, which may lie at another site", "energy_eV": -0.77, "lengths_Å": {"N119–H120": 1.02, "N119–H109": 1.65, "H120–O104": 2.22}, "bonded_neighbours_Å": {"O104": "H108 0.97, Si81 1.63", "H109": "O105 1.02", "N119": "H122 1.01, H121 1.02, H120 1.02", "H120": "N119 1.02"}, "bader_charges_e": {"O104": -1.49, "H109": 0.66, "N119": -1.28, "H120": 0.46, "sum over the atoms from the gas": 0.08}, "gap_eV": {"r²SCAN+rVV10": 6.21, "HSE06-D3(BJ)": 7.15}, "dipole_e_Å": 0.3}, {"state": "the path's start", "is": "a minimum", "energy_eV": -0.18, "lengths_Å": {"Si112–N119": 2.34, "H120–O105": 2.07, "H109–H113": 3.02, "N119–H120": 1.02, "O105–H109": 0.96, "Si112–H113": 1.49}}, {"state": "the saddle", "is": "a saddle", "energy_eV": 0.53, "lengths_Å": {"Si112–N119": 1.87, "H120–O105": 1.65, "H109–H113": 1.02, "N119–H120": 1.06, "O105–H109": 1.2, "Si112–H113": 2.0}, "angles_deg": {"H120–N119–Si112": 112, "H113–Si112–N119": 82, "N119–H120–O105": 158, "H109–O105–H120": 76, "O105–H109–H113": 168, "Si112–H113–H109": 117}, "imaginary_wavenumber_per_cm": 583, "bonded_neighbours_Å": {"O105": "H109 1.20, Si82 1.59", "H109": "O105 1.20", "Si112": "H114 1.50, O98 1.62, C115 1.86, N119 1.87", "H113": "none", "N119": "H121 1.02, H122 1.03, H120 1.06, Si112 1.87", "H120": "N119 1.06"}, "bader_charges_e": {"O105": -1.47, "H109": 0.45, "Si112": 2.9, "H113": -0.49, "N119": -1.54, "H120": 0.56}, "gap_eV": {"r²SCAN+rVV10": 5.02, "HSE06-D3(BJ)": 5.67}, "dipole_e_Å": 0.5}, {"state": "the path's end", "is": "a minimum", "energy_eV": -1.02, "lengths_Å": {"Si112–N119": 1.74, "H120–O105": 1.0, "H109–H113": 0.75, "N119–H120": 1.73, "O105–H109": 2.64, "Si112–H113": 5.61}, "bonded_neighbours_Å": {"O105": "H120 1.00, Si82 1.61", "H109": "H113 0.75", "Si112": "H114 1.48, O98 1.63, N119 1.74, C115 1.85", "H113": "H109 0.75", "N119": "H121 1.01, H122 1.02, Si112 1.74", "H120": "O105 1.00"}, "bader_charges_e": {"O105": -1.52, "H109": 0.04, "Si112": 2.94, "H113": -0.04, "N119": -1.63, "H120": 0.68}, "gap_eV": {"r²SCAN+rVV10": 6.06, "HSE06-D3(BJ)": 6.93}, "dipole_e_Å": 0.34}, {"state": "the surface after the step", "is": "a minimum", "lengths_Å": {"Si112–N119": 1.74, "H120–O105": 1.0, "N119–H120": 1.74}, "bonded_neighbours_Å": {"O105": "H120 1.00, Si82 1.61", "Si112": "H114 1.48, O98 1.63, N119 1.74, C115 1.85", "N119": "H121 1.01, H122 1.02, Si112 1.74", "H120": "O105 1.00"}, "bader_charges_e": {"O105": -1.52, "Si112": 2.94, "N119": -1.64, "H120": 0.68}, "gap_eV": {"r²SCAN+rVV10": 5.99, "HSE06-D3(BJ)": 6.84}, "band_edges_from_the_vacuum_eV": {"r²SCAN+rVV10": {"highest_filled": -7.13, "lowest_empty": -1.14}, "HSE06-D3(BJ)": {"highest_filled": -7.83, "lowest_empty": -1.0}}, "dipole_e_Å": 0.31}, {"state": "the leaving gas", "is": "a molecule of H₂", "lengths_Å": {"H109–H113": 0.74}, "stiff_vibrations_per_cm": [4380], "bonded_neighbours_Å": {"H109": "H113 0.74", "H113": "H109 0.74"}, "bader_charges_e": {"H109": 0.0, "H113": 0.0}, "homo_lumo_gap_eV": {"r²SCAN+rVV10": 10.85, "HSE06-D3(BJ)": 11.46}}]}, "structures": {"about": "Positions in Å of the reacting groups and the atoms that hold them, with the vacuum along +z. The slab is periodic in its plane, so two bonded atoms may be printed a cell apart. The minima and saddles are r²SCAN+rVV10's.", "the path's start": "Si82 3.42 2.80 12.79; O98 3.33 -1.44 13.86; O105 3.21 2.19 14.29; H109 2.36 1.76 14.43; Si112 2.98 -1.78 15.46; H113 2.18 -0.72 16.15; H114 4.04 -2.47 16.25; C115 1.70 -3.17 15.30; N119 4.58 -0.10 15.76; H120 4.34 0.77 15.29; H121 4.71 0.10 16.74; H122 5.47 -0.42 15.38", "the saddle": "Si82 3.42 2.76 12.85; O98 3.15 -1.47 13.80; O105 3.32 2.12 14.30; H109 2.59 1.22 14.59; Si112 3.30 -1.18 15.39; H113 2.13 0.38 14.95; H114 4.27 -2.25 15.80; C115 1.91 -1.39 16.61; N119 4.57 0.17 15.59; H120 4.30 1.05 15.08; H121 4.73 0.40 16.57; H122 5.46 -0.20 15.22", "the path's end": "Si82 3.36 2.76 12.80; O98 3.28 -1.42 13.81; O105 2.98 2.12 14.23; H109 1.41 3.51 15.85; Si112 3.51 -1.25 15.42; H113 0.80 3.60 16.27; H114 4.26 -2.43 15.90; C115 1.88 -1.06 16.28; N119 4.40 0.24 15.60; H120 3.57 1.45 14.68; H121 4.41 0.62 16.54; H122 5.37 0.16 15.28"}, "notes_on_the_results": {"doubts": ["The path's start lies 0.59 eV above the adsorbed complex. No path up to it was converged, so a higher saddle may lie there. Or a much easier way may start from that complex."]}, "run_times": ["search for the lowest product with the learned potential PET-MAD and D3(BJ), 2 runs (120 to 122 atoms): 696 to 905 s each on 16 vCPUs (AMD EPYC).", "first guesses at the step's saddles with the learned potential PET-MAD and D3(BJ), 2 runs (120 to 122 atoms): 392 to 616 s each on 16 vCPUs (AMD EPYC).", "relaxations with a learned potential, and not DFT, 3 runs (118 to 122 atoms): 25 to 43 s each on one shared H100.", "checks of the proposed structures with the learned potential PET-MAD and D3(BJ), 3 runs (120 to 122 atoms): 42 to 345 s each on 8 vCPUs (AMD EPYC).", "search for the step's paths with the learned potential PET-MAD and D3(BJ) (122 atoms): 6,601 s on 16 vCPUs (AMD EPYC).", "searches for saddles and their ends with a learned potential, and not DFT, 3 runs (122 atoms): 47 to 114 s each on one shared H100.", "single points of a molecule or a capped cluster in HSE06-D3(BJ), ωB97M-V, r²SCAN+rVV10, in a triple-zeta basis, in PySCF, 7 runs (2 to 19 atoms): 4 to 108 s each on 8 vCPUs (AMD EPYC, Intel Xeon).", "CCSD(T) of a molecule or a capped cluster in a triple-zeta basis, with MP2 in a quadruple-zeta one, in PySCF, 7 runs (2 to 19 atoms): 4 to 309 s each on 8 vCPUs (AMD EPYC, Intel Xeon)."]}